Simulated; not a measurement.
{"formula": "Rb4H2S", "space_group": "I4_1/amd", "property": "relaxed structure and formation energy", "method": {"name": "r²SCAN+rVV10", "program": "dft"}, "notes": ["A learned potential took the relaxation's first steps, and DFT finished it. No distortion of lower symmetry was looked for, except any that an order of spins or orbitals brings, so the crystal may be unstable against one.", "The hull is built from a list of measured and predicted phases of these elements, in the same method. Most of those were relaxed by a learned potential and then loosely by DFT, which in a few left the potential's cell as it was.", "The formation energy leaves out zero-point energy, which matters with so much hydrogen.", "The formation energy is relative to bcc Rb, H₂ molecules and orthorhombic S₈.", "Our list of phases has no other structure of this formula, so none was compared.", "The gap in r²SCAN+rVV10 is typically 20 to 30% too narrow, by our tests."], "values": {"formation_energy_eV_per_atom": -0.651, "energy_above_hull_meV_per_atom": 34, "cohesive_energy_eV_per_atom": 2.23, "band_gap_eV": 3.25, "gap_is_direct": false, "least_direct_gap_eV": 3.27, "density_g_per_cm3": 2.79, "volume_Å3_per_atom": 32.0, "magnetic_order": "none", "dimensions_of_bonding": 3, "is_polar": false, "nearest_neighbours_Å": {"Rb–H": 2.96, "Rb–S": 3.2}, "neighbours": {"Rb": "3 H (1 at 2.96 and 2 at 3.05 Å) and 2 S at 3.20 and 3.47 Å (S–Rb–S 109°) [RbH₃S₂ trigonal bipyramid]", "H": "6 Rb (2 at 2.96 and 4 at 3.05 Å)", "S": "8 Rb (4 at 3.20 and 4 at 3.47 Å)"}, "shortest_distances_of_other_pairs_Å": {"Rb–Rb": 3.49}, "lowest_mixture_of_other_formulas": [{"formula": "RbH", "space_group": "Fm-3m", "share_of_atoms": 0.571, "formation_energy_eV_per_atom": -0.279, "structure_is_from": "the Materials Project"}, {"formula": "Rb2S", "space_group": "Fm-3m", "share_of_atoms": 0.429, "formation_energy_eV_per_atom": -1.227, "structure_is_from": "the Materials Project"}], "energy_above_that_mixture_meV_per_atom": 34}, "structure": {"origin_choice": 2, "cell": {"a": 9.765, "c": 9.397}, "sites": [["Rb", "16h", 0, 0.0711, 0.6942], ["H", "8c", 0, 0, 0], ["S", "4b", 0, 0.25, 0.375]], "relaxed_in": "r²SCAN+rVV10", "before_relaxation": {"source": "a calculated one from the Alexandria database", "space_group": "I4_1/amd", "origin_choice": 2, "cell": {"a": 9.903, "c": 9.549}, "sites": [["Rb", "16h", 0, 0.0681, 0.6963], ["H", "8c", 0, 0, 0], ["S", "4b", 0, 0.25, 0.375]]}}, "notes_on_the_results": {"notes": ["The relaxed crystal is itself among the listed phases, one from Alexandria.", "No moments survive from a start with parallel spins.", "The band gap is indirect, from Γ to the zone-boundary point k = (0.5, 0, 0.5). The least direct gap lies at the zone-boundary point k = (0.5, 0, 0.5). Here k is in the reciprocal axes of the conventional cell."], "on_the_method": {"known_error": "On compounds with a large volume per atom in our tests, it missed measured formation enthalpies by 0.06 eV per atom and volumes by 1.7% on average. Its competing phases and elements may have used any of our builds. Put on one zero, their energies agreed within 0.13 meV per atom in nine of ten, but about one magnetic run in fifty ended in another state."}}, "run_times": {"relaxation_and_ground_state": ["The learned potential PET-MAD, first guess at the structure, which DFT may not use (14 atoms): 10 s on 4 vCPUs (Intel Xeon).", "r²SCAN+rVV10 single point, 2 runs (14 atoms): 19 s (3×3×3 k-mesh, spin-polarised) and 26 s (5×5×5 k-mesh) on 4 vCPUs (Intel Xeon).", "r²SCAN+rVV10 relaxation (14 atoms, 3×3×3 k-mesh, 5 steps): 20 s on 4 vCPUs (Intel Xeon).", "r²SCAN+rVV10 single point with band energies, 2 runs (14 atoms, 3×3×3 k-mesh): 3 s (bands at 38 k-points) and 4 s (bands at 27 k-points) on 16 vCPUs (AMD EPYC).", "Together these used 6.9 vCPU-minutes."]}}